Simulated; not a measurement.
{"formula": "Zn2V3O8", "space_group": "P1", "property": "surface energy and band edges", "of": {"face": "(1 1 0)", "terminations": ["Zn, with 2 O at 0.80 Å, V at 0.97 Å, 2 O at 1.17 Å, Zn at 1.97 Å and V2O3 at 2.99 Å beneath it as cut", "O, with V2O3 at 0.15 Å beneath it as cut"]}, "method": {"name": "r²SCAN+U (U = 1 eV on V) on a slab, with HSE06 for the band edges that are marked so", "program": "dft", "known_error": "We haven't tested such a face's values against measurement."}, "notes": ["Those differ slightly, which adds to the error of any difference between the runs, and can by itself fail a check.", "The slab was started in the crystal's magnetic order, and no other was tried at the face.", "The moments are sizes, for each element's outermost atoms, however deep those lie. Each is within a sphere whose radius is about 0.4 of its atom's shortest bond, so a change in that bond at the face changes the value by that alone.", "The cut breaks 8.8 V–O (1.91 to 2.07 Å) and 5.8 Zn–O (1.92 to 1.96 Å) bonds per nm², for the two new faces together.", "The slab's two sides differ, so its energy and stress are their means, and any pair of numbers is in the order of the terminations.", "The slab is bare and stoichiometric. A learned potential (PET-OMat) chose its cut and starting positions, from which r²SCAN+U relaxed it, with its middle held. A reconstruction may have been missed.", "The remaining notes are on the crystal's structure and ground state.", "r²SCAN+U can choose the wrong magnetic order, or give one to a crystal that really has none.", "A U can give moments to a compound with one d electron that really has none, as it does the metal SrVO₃, and VO₂, whose ions really pair.", "With a U, an order of the d orbitals can distort a crystal far more than it really does."], "caution": "Some of these results are doubtful; see the notes after them.", "structure": {"cell": {"a": 4.987, "b": 5.876, "c": 5.894, "alpha": 60.18, "beta": 89.2, "gamma": 72.54}, "sites": [["Zn", "1a", 0, 0, 0], ["Zn", "1a", 0.2793, 0.2439, 0.3809], ["V", "1a", 0.1148, 0.644, 0.677], ["V", "1a", 0.6235, 0.6022, 0.9562], ["V", "1a", 0.6321, 0.6177, 0.4164], ["O", "1a", 0.392, 0.4197, 0.5555], ["O", "1a", 0.3928, 0.8435, 0.5782], ["O", "1a", 0.3993, 0.4041, 0.0271], ["O", "1a", 0.42, 0.8452, 0.0694], ["O", "1a", 0.8636, 0.4021, 0.2879], ["O", "1a", 0.8798, 0.8292, 0.3446], ["O", "1a", 0.8825, 0.4028, 0.7869], ["O", "1a", 0.8982, 0.8279, 0.8132]], "relaxed_in": "r²SCAN+U (U = 1 eV on V)", "starting_structure": "a calculated one from the Alexandria database", "slab": {"atoms": 130, "thickness_A": 20.6, "surface_cell": {"a": 6.47, "b": 10.65, "gamma": 96.8}}}, "values": {"mean_surface_energy_J_per_m2": 0.94, "ionisation_energy_eV": null, "electron_affinity_eV": null, "mean_tensile_surface_stress_averaged_over_directions_N_per_m": 1.2, "outer_atoms_move_out_from_slab_middle_A": [{"Zn": -0.92}, {"O": -0.03}], "moment_within_spheres_of_topmost_atoms_μB": [{"V": 0.83}, {"V": {"least": 0.04, "greatest": 0.69}}], "their_moment_within_spheres_in_the_crystal_μB": [{"V": 0.76}, {"V": 0.76}]}, "ground_state": {"method": "r²SCAN+U", "program": "dft", "energy_above_hull_meV_per_atom": 30, "magnetic_order": "ferrimagnetic"}, "notes_on_the_results": {"notes": ["Once relaxed, the slab seems to have an electric field inside, which tilts its levels from one face to the other. So its levels are unreliable, and aren't given as values.", "Relaxing forms new Zn–O bonds of 2.03 Å in place of severed ones.", "It moves Zn atoms by up to 1.7 Å, so the values are of a face that has rearranged, and may no longer end as it was cut.", "In the slab's middle, the orbitals that have a U started from the crystal's own filling. Near its faces they went on from a thinner slab's, which had started from that too. The free atoms were slightly shaken. Some or all of the outer V ions ended in another filling than the crystal's. The outer ions' other fillings weren't searched, and one may lie lower.", "Another cut of this face gives 0.97 J/m², as the mean of its two sides.", "The remaining notes are on the crystal's structure and ground state.", "The crystal's relaxation began in space group C2/m with 13 atoms in the primitive cell, and didn't keep that symmetry.", "Against the structure on which the magnetic orders were first compared, the lowest one's relaxation strains the crystal by up to 1.6% and shifts atoms by up to 0.14 Å."]}, "run_times": {"this_property": ["The learned potential PET-OMat, first guess at the structure, which DFT may not use (26 atoms): 14 s on 4 vCPUs (AMD EPYC).", "The learned potential PET-OMat, screening and relaxations of candidate slabs, 7 runs: from 7 s (at most 96 atoms) to 4.7 min (at most 96 atoms, 7 faces) on 16 vCPUs, summing to 17 min.", "r²SCAN+U single point, 17 runs (spin-polarised): from 22 s (26 atoms, 48 k-points) to 24 min (156 atoms, 6 k-points, cell with vacuum) on 16 vCPUs (AMD EPYC), summing to 72 min.", "r²SCAN+U single point, 5 runs (spin-polarised, cell with vacuum): from 7.2 min (130 atoms, 8 k-points) to 2.8 h (156 atoms, 42 k-points) on 32 vCPUs, summing to 6.9 h.", "r²SCAN+U relaxation in a fixed cell, 7 runs (spin-polarised): from 59 s (26 atoms, 48 k-points, 7 steps) to 14 min (130 atoms, 12 k-points, cell with vacuum, 8 steps) on 16 vCPUs (AMD EPYC), summing to 51 min.", "r²SCAN+U single point, 3 runs (spin-polarised, cell with vacuum): from 24 min (130 atoms, 8 k-points) to 96 min (156 atoms, 6 k-points) on 32 vCPUs (AMD EPYC), summing to 2.4 h.", "r²SCAN+U single point, out of memory (156 atoms, 40 k-points, spin-polarised, cell with vacuum): 2.1 min on 32 vCPUs (Intel Xeon).", "r²SCAN+U relaxation in a fixed cell, with its SCF unconverged (78 atoms, 6 k-points, spin-polarised, cell with vacuum): 14 min on 16 vCPUs (AMD EPYC).", "r²SCAN+U relaxation in a fixed cell (78 atoms, 6 k-points, spin-polarised, cell with vacuum, 22 steps): 2.7 h on 32 vCPUs (AMD EPYC).", "r²SCAN+U single point with band energies, 2 runs (130 atoms, 15 k-points, bands at 17 k-points, spin-polarised, cell with vacuum): 10 to 11 min each on 16 vCPUs (AMD EPYC).", "r²SCAN+U single point with band energies (13 atoms, 64 k-points, bands at 1 k-point, spin-polarised): 34 s on 4 vCPUs (AMD EPYC).", "HSE06 single point with band energies (13 atoms, 64 k-points, bands at 5 k-points, spin-polarised): 87 s on 16 vCPUs (AMD EPYC).", "HSE06 single point, 2 runs (78 atoms, 6 k-points, spin-polarised, cell with vacuum): 79 min to 1.8 h each on 32 vCPUs (AMD EPYC).", "Together these used 533 vCPU-hours.", "These runs were for 6 cuts of its faces together."]}}